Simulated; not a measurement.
{"formula": "SrN2", "space_group": "P4_2/mnm", "property": "Bader charges", "method": {"name": "r²SCAN, with Bader's analysis of the density", "program": "our DFT code", "known_error": "In our tests on over 100 crystals, our DFT code's and VASP's mean charges of an element differed by 0.01 e in the median, and by about 0.3 e at most, in perchlorates, where our DFT code's match a calculation with all the electrons."}, "notes": ["A Bader charge is not an oxidation state: in a salt it's usually smaller, and in an alloy it also counts how the atoms share the space.", "Our own script averages the atoms' charges, and gives any maximum of the density on a bond between two like atoms of a non-metal or metalloid to those atoms.", "The remaining notes are on the crystal's structure and ground state.", "r²SCAN makes azides too stable beside N₂. So an azide can seem stable though the real one would release energy by giving off N₂.", "r²SCAN can choose the wrong magnetic order, or give one to a crystal that really has none."], "caution": "The crystal's structure or ground state is in some doubt; see the notes after the results.", "values": {"mean_charges_e": {"Sr": 1.54, "N": -0.77}, "mean_basin_volumes_Å3": {"Sr": 17.9, "N": 16.1}}, "structure": {"cell": {"a": 4.357, "c": 5.277}, "sites": [["Sr", "2a", 0, 0, 0], ["N", "4f", 0.399, 0.399, 0]], "relaxed_in": "r²SCAN", "starting_structure": "a calculated one from the Open Quantum Materials Database"}, "ground_state": {"method": "r²SCAN", "program": "our DFT code", "energy_above_hull_meV_per_atom": 60, "magnetic_order": "antiferromagnetic"}, "notes_on_the_results": {"notes": ["The remaining notes are on the crystal's structure and ground state.", "The crystal lies 60 meV per atom above another structure of this formula, a measured one (COD 1534678) in space group I4/mmm.", "In r²SCAN, a gap as narrow as this crystal's is often half the real one, or less."]}, "run_times": {"this_property": ["Our DFT code, r²SCAN single point with Bader charges (12 atoms, 200 k-points, spin-polarised): 82 s on 4 vCPUs (Intel Xeon)."]}}